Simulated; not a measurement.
{"formula": "NaGaSi3O8", "space_group": "P-1", "property": "spin–orbit splittings at the band edges", "method": {"name": "r²SCAN with spin–orbit coupling", "program": "dft", "known_error": "In our tests on 11 semiconductors with no atom heavier than tellurium, r²SCAN's split-off energies were typically 5% under the measured ones (in Carrier and Wei, arXiv:cond-mat/0403409), while its gaps are usually too narrow, and its spin splittings have had only one test against measurement (Sakano et al., arXiv:1205.3005)."}, "notes": ["The bands, and so the gap, were made self-consistent with spin–orbit coupling, with no atom moved.", "The crystal has an inversion, which with time reversal keeps every level twofold, so no band's spins are split.", "Coordinates of k are in the reciprocal axes of the conventional cell.", "The remaining notes are on the crystal's structure and ground state.", "The gap in r²SCAN is typically 20 to 30% too narrow, by our tests."], "structure": {"cell": {"a": 7.222, "b": 7.425, "c": 7.787, "alpha": 115.39, "beta": 107.29, "gamma": 100.45}, "sites": [["Na", "2i", 0.1463, 0.2767, 0.249], ["Ga", "2i", 0.2043, 0.8406, 0.18], ["Si", "2i", 0.2424, 0.1797, 0.823], ["Si", "2i", 0.3098, 0.5833, 0.8016], ["Si", "2i", 0.3606, 0.7904, 0.5565], ["O", "2i", 0.0428, 0.1135, 0.8648], ["O", "2i", 0.181, 0.7085, 0.9113], ["O", "2i", 0.2247, 0.3322, 0.7243], ["O", "2i", 0.2666, 0.9702, 0.6609], ["O", "2i", 0.2654, 0.6896, 0.3063], ["O", "2i", 0.2792, 0.5894, 0.5878], ["O", "2i", 0.3897, 0.1149, 0.3302], ["O", "2i", 0.444, 0.3093, 0.0469]], "relaxed_in": "r²SCAN", "starting_structure": "a calculated one from the Open Quantum Materials Database"}, "values": {"r²SCAN_gap_without_the_coupling_eV": 5.28, "r²SCAN_gap_with_the_coupling_eV": 5.28, "valence_top_at": "near k = (0.29, 0.17, −0.42)", "conduction_bottom_at": "Γ", "valence_spin_splitting_meV": 0, "valence_spin_splitting_coefficient_α_eV_Å": 0, "conduction_spin_splitting_meV": 0, "conduction_spin_splitting_coefficient_α_eV_Å": 0}, "ground_state": {"method": "r²SCAN", "program": "dft", "energy_above_hull_meV_per_atom": 1, "magnetic_order": "none"}, "notes_on_the_results": {"notes": ["Without the coupling, neither edge is a threefold level that lies clear of the other bands, so no split-off energy is given."]}, "run_times": {"this_property": ["r²SCAN+SOC single point with band energies (26 atoms, 36 k-points, with a search for the band edges over many further k-points): 17 s on 16 vCPUs (AMD EPYC)."]}}